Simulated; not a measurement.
{"formula": "VO2", "space_group": "P-1", "property": "relaxed structure and formation energy", "method": {"name": "r²SCAN+U (U = 1 eV on V)", "program": "dft", "known_error": "On oxides and halides with a U in our tests, it missed measured formation enthalpies by 0.03 eV per atom and volumes by 1% on average. Its competing phases and elements may have used any of our builds. Put on one zero, their energies agreed within 0.13 meV per atom in nine of ten, but about one magnetic run in fifty ended in another state."}, "notes": ["A learned potential took the relaxation's first steps, and DFT finished it. No distortion of lower symmetry was looked for, except any that an order of spins or orbitals brings, so the crystal may be unstable against one.", "The hull is built from a list of measured and predicted phases of these elements, in the same method. Most of those were relaxed by a learned potential and then loosely by DFT, which in a few left the potential's cell as it was.", "The energies of the metals with a U, and of O₂, F₂ and Cl₂, each have a shift that is fitted to measured formation enthalpies.", "A label such as V1 counts that element's sites, in the structure's order.", "The formation energy is relative to V's fitted energy and O₂'s fitted energy.", "Its gap is called direct or indirect in the zone of the magnetic cell, which is twice as large as the crystal's primitive cell and folds its bands.", "In our tests on oxides, the gap in r²SCAN with a U missed measured ones by 0.5 eV on average, and was about as often too wide as too narrow.", "r²SCAN+U can choose the wrong magnetic order, or give one to a crystal that really has none."], "caution": "Some of these results are doubtful; see the notes after them.", "values": {"formation_energy_eV_per_atom": -2.435, "energy_above_hull_meV_per_atom": 30, "band_gap_eV": 1.17, "gap_is_direct": false, "least_direct_gap_eV": 1.22, "density_g_per_cm3": 3.91, "volume_Å3_per_atom": 11.75, "magnetic_order": "antiferromagnetic", "kind_of_order_is_decided_in_this_method": true, "net_moment_μB_per_formula_unit": 0.0, "dimensions_of_bonding": 3, "is_polar": false, "nearest_neighbours_Å": {"V–O": 1.66}, "neighbours": {"V1": "6 O at 1.91 to 2.06 Å [VO₆ octahedron, angles 81 to 102°]", "V2": "4 O at 1.66 to 1.78 Å [VO₄ tetrahedron, angles 106 to 113°]", "O1": "3 V (1 at 1.78, 1 at 2.00 and 1 at 2.06 Å)", "O2": "2 V at 1.66 and 1.97 Å (135° apart)", "O3": "3 V (1 at 1.76, 1 at 2.04 and 1 at 2.06 Å)", "O4": "2 V at 1.70 and 1.91 Å (135° apart)"}, "shortest_distances_of_other_pairs_Å": {"V–V": 3.03}, "lowest_mixture_of_other_formulas": [{"formula": "V8O15", "space_group": "P-1", "share_of_atoms": 0.548, "formation_energy_eV_per_atom": -2.483, "structure_is_from": "the Materials Project"}, {"formula": "V6O13", "space_group": "C2/m", "share_of_atoms": 0.452, "formation_energy_eV_per_atom": -2.405, "structure_is_from": "the Materials Project"}], "energy_above_that_mixture_meV_per_atom": 12}, "measured": ["Measured: band gap 0.6 eV (infrared micro-reflectance and micro-ellipsometry).", "Measured on V2O4 (P21/c): density 4.65 g/cm³.", "Measured on VO2 (P21/c): density 4.65 g/cm³ (specific gravity).", "Measured on VO2 (monoclinic, P21/c): density 4.65 g/cm³ (X-ray density).", "Measured on VO2 (P21/c): formation enthalpy -717.6 kJ/mol (298.15 K).", "Measured on VO2 (P21/c): formation enthalpy -715.5 kJ/mol (298 K).", "Measured on V2O4 (alpha, P21/c): formation enthalpy -1427.2 kJ/mol (298 K).", "Measured on VO2 (P21/c): volume 9.84 Å³/atom (diffraction)."], "structure": {"cell": {"a": 4.871, "b": 5.202, "c": 5.893, "alpha": 90.4, "beta": 72.68, "gamma": 81.96}, "sites": [["V", "2i", 0.0187, 0.2447, 0.3624], ["V", "2i", 0.36, 0.1929, 0.7783], ["O", "2i", 0.2098, 0.3853, 0.5842], ["O", "2i", 0.2324, 0.9114, 0.7907], ["O", "2i", 0.2593, 0.8814, 0.3419], ["O", "2i", 0.2585, 0.3275, 0.0594]], "relaxed_in": "r²SCAN+U (U = 1 eV on V)", "before_relaxation": {"source": "a calculated one from the Alexandria database", "space_group": "P-1", "cell": {"a": 4.948, "b": 5.371, "c": 6.033, "alpha": 89.65, "beta": 72.4, "gamma": 81.05}, "sites": [["V", "2i", 0.0158, 0.2452, 0.3616], ["V", "2i", 0.3576, 0.1888, 0.7755], ["O", "2i", 0.2036, 0.3844, 0.5849], ["O", "2i", 0.2334, 0.9107, 0.7903], ["O", "2i", 0.2584, 0.8849, 0.3474], ["O", "2i", 0.2587, 0.3202, 0.0538]]}}, "notes_on_the_results": {"notes": ["Through its 6 O, V1 shares edges with 2 V, and corners with 6 V (V–O–V 124 to 135°). Through its 4 O, V2 shares corners with 6 V (V–O–V 124 to 135°).", "The crystal lies 30 meV per atom above another structure of this formula, one from our own calculations in space group P2_1/c. That structure has a formation energy of −2.465 eV per atom and 9.8 Å³ per atom, and is listed with 12 atoms in its primitive cell. On its own mesh of k-points, that structure's gap is 0.6 eV in r²SCAN+U (a full calculation may find another magnetic order, and a gap that differs by about 1 eV).", "Another structure of this formula, a measured one (COD 3000344) in space group P2_1/c, lies 21 meV per atom below the crystal.", "Occupations of the d shells' natural orbitals, out of 1 for each spin, with U = 1 eV on V: V1, majority 0.95, 0.94, 0.27, 0.22, 0.16 and minority 0.23, 0.20, 0.12, 0.08, 0.07; V2, majority 0.37, 0.35, 0.34, 0.33, 0.29 and minority 0.35, 0.33 × 2, 0.26 × 2.", "The electrons with a U may settle in several states, and this is the lowest that a search found in this cell."]}, "run_times": {"relaxation_and_ground_state": ["The learned potential PET-OMat, first guess at the structure, which DFT may not use (12 atoms): 8 s on 4 vCPUs (Intel Xeon).", "r²SCAN+U single point, 3 runs (12 atoms): from 11 s (144 k-points, light settings) to 21 s (72 k-points, spin-polarised) on 4 vCPUs (AMD EPYC), summing to 51 s.", "r²SCAN+U single point, 26 runs (spin-polarised): from 6 s (24 atoms, 24 k-points, light settings) to 50 s (24 atoms, 162 k-points) on 16 vCPUs (AMD EPYC), summing to 7.3 min.", "r²SCAN+U search for the lowest filling of the orbitals, 2 runs (spin-polarised, light settings): 22 s (24 atoms, 12 k-points) and 41 s (12 atoms, 18 k-points) on 4 vCPUs (AMD EPYC).", "r²SCAN+U relaxation, 2 runs (spin-polarised, 7 steps): 18 s (12 atoms, 144 k-points) and 23 s (24 atoms, 36 k-points) on 16 vCPUs (AMD EPYC).", "r²SCAN+U single point with band energies, 3 runs (24 atoms, 162 k-points, spin-polarised): from 29 s (bands at 22 k-points) to 53 s (bands at 131 k-points) on 16 vCPUs (AMD EPYC), summing to 1.9 min.", "Together these used 2.8 vCPU-hours."]}}